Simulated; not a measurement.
{"formula": "Ag2Ga2TeSe3", "space_group": "C2", "property": "point defect", "of": {"defect": "Te vacancy"}, "method": {"name": "DD-RSH-CAM supercell at one k-point, with the atoms held where r²SCAN+rVV10 left them after a search in PBEsol, and corrected for its size", "program": "VASP 6.6.1, with our DFT code for the band gap and the permittivities, and pydefect 0.10.1 for the correction", "known_error": "Seven anion vacancies' levels were 0.2 eV from measured ones on average."}, "notes": ["Charges from +2 to −2 were calculated, in a supercell of 48 atoms whose images lie 11.1 Å apart. There, at one mean-value k-point, away from Γ, VASP relaxed 13 defect structures with PBEsol, and then, with r²SCAN+rVV10, the best at each charge that the defect held. A relaxation stops, often at its first step in the second functional, once it is predicted to gain under 4 meV more in the first or 8 meV in the second, and that gain is counted. One that runs out of steps may have up to 50 meV left. The size correction (after Kumagai and Oba) uses a static permittivity of 10.8 to 11.1 by axis.", "Only the nearest neighbours are listed, so longer bonds may be left out.", "The remaining notes are on the crystal's structure and ground state.", "r²SCAN+rVV10 puts Cu's and Ag's filled d levels too high, so such a compound's gap is typically 0.6 to 1.1 eV too narrow, and can close."], "caution": "Some of these results are doubtful; see the notes after them.", "structure": {"cell": {"a": 12.629, "b": 6.01, "c": 6.144, "beta": 117.71}, "sites": [["Ag", "4c", 0.1343, 0, 0.8754], ["Ga", "4c", 0.1276, 0.4748, 0.3867], ["Te", "2a", 0, 0.7146, 0], ["Se", "2b", 0, 0.2561, 0.5], ["Se", "4c", 0.251, 0.2306, 0.286]], "relaxed_in": "r²SCAN+rVV10", "starting_structure": "a calculated one from the Materials Project"}, "values": {"host_band_gap_eV": 1.75, "stable_charges": [2, 0, -1, -2], "transition_levels": [{"charges": "+2/0", "above_valence_band_eV": 0.69, "below_conduction_band_eV": 1.06}, {"charges": "0/-1", "above_valence_band_eV": 1.27, "below_conduction_band_eV": 0.48}, {"charges": "-1/-2", "above_valence_band_eV": 1.46, "below_conduction_band_eV": 0.3}]}, "ground_state": {"method": "r²SCAN+rVV10", "program": "our DFT code", "energy_above_hull_meV_per_atom": 12, "magnetic_order": "none"}, "notes_on_the_results": {"notes": ["VASP then ran DD-RSH-CAM on five of the defect's structures and on the perfect cell, with the atoms held. Those are the states that were stable in r²SCAN or might become so, and the hybrid hasn't tested any other charge. The valence-band top is the perfect cell's highest level, moved by r²SCAN's step from its k-point to the true top, and the gap of 1.8 eV is DD-RSH-CAM's by our DFT code. These values leave out spin–orbit coupling, which narrows the ground state's gap by 0.07 eV. DD-RSH-CAM's share of exact exchange falls from 100% at short range to 12% at long range, which is the inverse of the crystal's electronic permittivity, and is half way between at 0.4 Å.", "As the Fermi level rises through the gap, the defect's charge goes from +2 to 0, then −1, then −2. (+2/0) lies 0.69 eV above the valence-band top and 1.06 eV below the conduction-band bottom. It takes more than one electron at once (negative U), and there the charge +1 lies 0.82 eV higher. (0/−1) lies 1.27 eV above the valence-band top and 0.48 eV below the conduction-band bottom. (−1/−2) lies 1.46 eV above the valence-band top and 0.30 eV below the conduction-band bottom.", "Counting from the valence-band top, the study from r²SCAN+rVV10's energies, in HSE06's gap of 1.4 eV, has (+2/0) at 0.40 eV; (0/−1) at 0.63 eV; (−1/−2) at 1.20 eV. That puts (+2/0) 0.97 eV, (0/−1) 0.73 eV and (−1/−2) 0.17 eV below HSE06's conduction-band bottom.", "At a charge of +2, its 2 nearest Ga (at first 2.60 Å away) move about 0.75 Å outwards, and its 2 nearest Ag (at first 2.76 Å away) move about 0.45 Å outwards. At a charge of 0, its 2 nearest Ga (at first 2.60 Å away) move about 0.6 Å inwards, and its 2 nearest Ag (at first 2.76 Å away) move about 0.45 Å outwards. At a charge of −1, with one unpaired electron and 45% of the atoms' spin on two Ga and one Se, one Ag atom nearby moves 1.5 Å towards the site, and then has 2 Ga at 2.66 to 2.98 Å, 2 Ag at 2.74 to 3.41 Å and 2 Se at 2.79 to 2.98 Å, while one other Ag atom moves 1.5 Å towards the site. At a charge of −2, one Ag atom nearby moves 1.5 Å towards the site, and then has 2 Ga at 2.59 to 2.99 Å, 1 Ag at 2.79 Å and 2 Se at 2.80 to 2.97 Å, while one other Ag atom moves 1.5 Å towards the site.", "That near the conduction-band bottom, and at so high a charge, (−1/−2) may not lie in the gap at all, given the error of the correction for the cell's size.", "The charge −1 is stable by only 0.09 eV, which is within this method's error, so it may not be stable at all."]}, "run_times": {"this_property": ["Our DFT code, r²SCAN DFPT permittivity and Born charges with their ground state (8 atoms, 120 k-points, 7×7×7 k-mesh for the density and further k-points of its own for the field's response): 8.1 min on 4 vCPUs (AMD EPYC).", "Our DFT code, RPA@r²SCAN dielectric matrix at one q-point with its ground state (8 atoms, 4 k-points, 861 empty bands, 150 eV screening cutoff): 16 s on 16 vCPUs (AMD EPYC).", "Our DFT code, DD-RSH-CAM single point (8 atoms, 75 k-points): 1.7 min on 16 vCPUs (AMD EPYC).", "Our DFT code, DD-RSH-CAM's screened stand-in single point with band energies (8 atoms, 75 k-points, bands at 2 k-points): 2.2 min on 16 vCPUs (AMD EPYC).", "Our DFT code, r²SCAN single point, 2 runs (8 atoms): 11 s (48 k-points) and 19 s (200 k-points) on 4 vCPUs.", "Our DFT code, r²SCAN single point with band energies, 3 runs (8 atoms): from 8 s (120 k-points, bands at 5 k-points) to 81 s (120 k-points, bands at 194 k-points) on 4 vCPUs, summing to 1.7 min.", "Our DFT code, HSE06 single point with band energies (8 atoms, 75 k-points, bands at 2 k-points): 1.7 min on 16 vCPUs (AMD EPYC).", "Our DFT code, r²SCAN DFPT Γ-point phonons, permittivity and Born charges with their ground state (8 atoms, 120 k-points, 7×7×7 k-mesh for the density and further k-points of its own for the field's response): 2.9 min on 16 vCPUs (AMD EPYC).", "pydefect, finite-size charge corrections, 18 runs: 2 to 3 s each on 4 vCPUs, summing to 40 s.", "Its runs, timed or not, include those on the perfect crystal, and the semilocal search for the defect's structures."]}}